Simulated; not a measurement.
{"formula": "AsP", "space_group": "P-3m1", "property": "electric field gradients and quadrupole couplings", "method": {"name": "r²SCAN+rVV10", "program": "dft", "known_error": "In our tests on 74 crystals, 83 quadrupole couplings of various elements lay typically 10% from the measured ones, and within 25% four times in five, though small ones can be far off."}, "notes": ["The gradients are for atoms at rest. Vzz is the tensor's principal value of largest size. A coupling is the size of eQVzz/h, for the isotope's tabulated quadrupole moment Q (Stone, IAEA, INDC(NDS)-0833, 2021)."], "caution": "Some of these results are doubtful; see the notes after them.", "values": {"sites": {"As": {"Vzz_1e21_V_per_m2": -12.6, "asymmetry": 0.0, "Vzz_axis": "along c", "isotope": "75As", "quadrupole_coupling_size_MHz": 94.5, "highest_NQR_line_MHz": 47.3}, "P": {"Vzz_1e21_V_per_m2": -5.6, "asymmetry": 0.0}}}, "structure": {"cell": {"a": 3.436, "c": 9.209}, "sites": [["As", "2d", "1/3", "2/3", 0.1839], ["P", "2d", "1/3", "2/3", 0.675]], "relaxed_in": "r²SCAN+rVV10", "starting_structure": "a calculated one from the Alexandria database"}, "ground_state": {"method": "r²SCAN+rVV10", "program": "dft", "energy_above_hull_meV_per_atom": 70, "magnetic_order": "none"}, "notes_on_the_results": {"notes": ["By Löwdin's projections, As's p orbital along the axis of Vzz holds 1.21 electrons, and the two across it 0.96 each on average. These counts move charge from anions to cations, so they compare only between sites with like neighbours, and to about 0.03 electron. In our tests such counts followed large changes of a gradient, but not always those of about 10%.", "At P, a coarser mesh of k-points may change the gradient by up to a quarter, or by 0.04 × 10²¹ V/m² where it is small.", "The remaining notes are on the crystal's structure and ground state.", "The crystal's relaxation moved far from the starting structure.", "Another structure of this formula, one from the Materials Project in space group C2/m, lies 45 meV per atom below the crystal.", "The ground state's bands, in r²SCAN+rVV10, touch or overlap only slightly, and that functional can close a real gap."]}, "run_times": {"this_property": ["r²SCAN+rVV10 single point with electric field gradients, 2 runs (4 atoms): 12 s (4,608 k-points) and 19 s (11,979 k-points) on 16 vCPUs (Intel Xeon).", "r²SCAN+rVV10 single point (4 atoms, 2,888 k-points): 27 s on 4 vCPUs (Intel Xeon).", "Together these used 10 vCPU-minutes."]}}